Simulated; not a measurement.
{"formula": "MgHgSn2As4", "space_group": "I-4", "property": "Bader charges", "method": {"name": "r²SCAN+rVV10, with Bader's analysis of the density", "program": "our DFT code", "known_error": "In our tests on over 100 crystals, our DFT code's and VASP's mean charges of an element differed by 0.01 e in the median, and by about 0.3 e at most, in perchlorates, where our DFT code's match a calculation with all the electrons."}, "notes": ["A Bader charge is not an oxidation state: in a salt it's usually smaller, and in an alloy it also counts how the atoms share the space.", "Our own script averages the atoms' charges, and gives any maximum of the density on a bond between two like atoms of a non-metal or metalloid to those atoms.", "The values leave out spin–orbit coupling.", "The remaining notes are on the crystal's structure and ground state.", "The ground state's two gaps alone don't show whether spin–orbit coupling has inverted the bands."], "caution": "The crystal's structure or ground state is in some doubt; see the notes after the results.", "values": {"mean_charges_e": {"Mg": 1.59, "Hg": 0.13, "Sn": 0.84, "As": -0.85}, "mean_basin_volumes_Å3": {"Mg": 7.3, "Hg": 28.2, "Sn": 25.1, "As": 34.0}}, "structure": {"cell": {"a": 6.097, "c": 11.915}, "sites": [["Mg", "2a", 0, 0, 0], ["Hg", "2c", 0, 0.5, 0.25], ["Sn", "2b", 0, 0, 0.5], ["Sn", "2d", 0, 0.5, 0.75], ["As", "8g", 0.2466, 0.2517, 0.8766]], "relaxed_in": "r²SCAN+rVV10", "starting_structure": "a calculated one from the Open Quantum Materials Database"}, "ground_state": {"method": "r²SCAN+rVV10", "program": "our DFT code", "energy_above_hull_meV_per_atom": 13, "magnetic_order": "none"}, "notes_on_the_results": {"notes": ["The remaining notes are on the crystal's structure and ground state.", "In r²SCAN+rVV10, a gap as narrow as this crystal's is often half the real one, or less."]}, "run_times": {"this_property": ["Our DFT code, r²SCAN+rVV10 single point with Bader charges (8 atoms, 200 k-points): 20 s on 4 vCPUs (AMD EPYC)."]}}